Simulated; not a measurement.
{"formula": "Cu2GaSe2S", "space_group": "Cc", "property": "surface energy and work function", "of": {"face": "(0 0 1)", "terminations": ["Se2S, with CuGa at 0.72 Å beneath it as cut", "Cu, with CuGa at 0.15 Å beneath it as cut"]}, "method": {"name": "r²SCAN on a slab", "program": "dft", "known_error": "In our r²SCAN tests, work functions were 0.2 eV too low on average and up to 0.7 (37 faces of 16 crystals), and five elements' mean surface energies within 21% of measurement; compounds' are untested."}, "notes": ["The surface stress is rough: in our test on one face of a metal, it went from 0.8 to 1.9 N/m with the mesh and the thickness.", "The cut breaks 2.6 Cu–S (2.25 Å), 2.6 Cu–Se (2.38 Å) and 2.6 Ga–Se (2.44 Å) bonds per nm², for the two new faces together.", "The slab's two sides differ, so its energy and stress are their means, and any pair of numbers is in the order of the terminations.", "The slab is bare and stoichiometric. A learned potential (PET-OMat) chose its cut and starting positions, from which r²SCAN relaxed it, with its middle held. A reconstruction may have been missed, and no other thickness was tried."], "caution": "Some of these results are doubtful; see the notes after them.", "values": {"mean_surface_energy_J_per_m2": 0.57, "work_function_eV": [6.23, 5.08], "mean_tensile_surface_stress_averaged_over_directions_N_per_m": -0.2, "outer_atoms_move_out_from_slab_middle_A": [{"S": -0.1, "Se": 0.03}, {"Cu": -1.09}]}, "structure": {"cell": {"a": 6.703, "b": 11.556, "c": 6.662, "beta": 110.13}, "sites": [["Cu", "4a", 0, 0.0747, 0], ["Cu", "4a", 0.017, 0.2398, 0.5215], ["Ga", "4a", 0.0344, 0.4133, 0.0265], ["Se", "4a", 0.388, 0.0853, 0.1368], ["Se", "4a", 0.3929, 0.2557, 0.6416], ["S", "4a", 0.3959, 0.4179, 0.141]], "relaxed_in": "r²SCAN", "starting_structure": "a calculated one from the Open Quantum Materials Database", "slab": {"atoms": 24, "thickness_A": 12.5, "surface_cell": {"a": 6.68, "b": 6.68, "gamma": 119.8}}}, "ground_state": {"method": "r²SCAN", "program": "dft", "energy_above_hull_meV_per_atom": 0, "magnetic_order": "none"}, "notes_on_the_results": {"notes": ["Relaxing moves Ga atoms by up to 1.2 Å, so the values are of a face that has rearranged, and may no longer end as it was cut."]}, "run_times": {"this_property": ["The learned potential PET-OMat, first guess at the structure, which DFT may not use (12 atoms): 12 s on 4 vCPUs (Intel Xeon).", "The learned potential PET-OMat, screening and relaxations of candidate slabs, 3 runs (at most 112 atoms): from 54 s (1 face) to 7.7 min (14 faces) on 16 vCPUs, summing to 9.8 min.", "r²SCAN relaxation in a fixed cell, 5 runs (cell with vacuum): from 78 s (24 atoms, 36 k-points, 5 steps) to 5.7 min (48 atoms, 18 k-points, 8 steps) on 16 vCPUs (Intel Xeon), summing to 13 min.", "r²SCAN single point, 9 runs: from 64 s (12 atoms, 891 k-points) to 8.3 min (48 atoms, 45 k-points, cell with vacuum) on 16 vCPUs (Intel Xeon), summing to 28 min.", "Together these used 13 vCPU-hours.", "These runs were for 5 cuts of its faces together."]}}